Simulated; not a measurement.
{"formula": "PbZr(PO4)2", "space_group": "C2/m", "property": "Bader charges", "method": {"name": "r²SCAN, with Bader's analysis of the density", "program": "our DFT code", "known_error": "In our tests on over 100 crystals, our DFT code's and VASP's mean charges of an element differed by 0.01 e in the median, and by about 0.3 e at most, in perchlorates, where our DFT code's match a calculation with all the electrons."}, "notes": ["A Bader charge is not an oxidation state: in a salt it's usually smaller, and in an alloy it also counts how the atoms share the space.", "Our own script averages the atoms' charges, and gives any maximum of the density on a bond between two like atoms of a non-metal or metalloid to those atoms.", "The values leave out spin–orbit coupling.", "The remaining notes are on the crystal's structure and ground state.", "The gap in r²SCAN is typically 20 to 30% too narrow, by our tests.", "With spin–orbit coupling a gap in r²SCAN is usually too narrow, so it needn't be nearer the real one than the gap without."], "values": {"mean_charges_e": {"Pb": 1.59, "Zr": 2.8, "P": 3.89, "O": -1.52}, "mean_basin_volumes_Å3": {"Pb": 22.4, "Zr": 10.0, "P": 2.8, "O": 16.2}}, "structure": {"cell": {"a": 8.405, "b": 5.359, "c": 7.577, "beta": 91.63}, "sites": [["Pb", "2a", 0, 0, 0], ["Zr", "2c", 0, 0, 0.5], ["P", "4i", 0.3603, 0, 0.7295], ["O", "4i", 0.2324, 0, 0.5807], ["O", "4i", 0.2968, 0, 0.9133], ["O", "8j", 0.0348, 0.2646, 0.299]], "relaxed_in": "r²SCAN", "starting_structure": "a calculated one, made by putting other elements into a structure from the Materials Project or the Crystallography Open Database and relaxing it with the learned potential PET-OMat"}, "ground_state": {"method": "r²SCAN", "program": "our DFT code", "energy_above_hull_meV_per_atom": 19, "magnetic_order": "none"}, "notes_on_the_results": {"notes": ["The remaining notes are on the crystal's structure and ground state.", "Another structure of this formula, one built by analogy with a form of PbSnP₂O₈, in space group P2_1/c, lies 19 meV per atom below the crystal."]}, "run_times": {"this_property": ["Our DFT code, r²SCAN single point with Bader charges (12 atoms, 240 k-points): 17 s on 4 vCPUs (Intel Xeon)."]}}